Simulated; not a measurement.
{"formula": "Ca2AgSi3", "space_group": "Fmmm", "property": "Seebeck coefficient against doping and temperature", "of": {"carriers": "electrons"}, "method": {"name": "Boltzmann equation at a constant relaxation time, on HSE06's bands with spin–orbit coupling, as our own script fitted them to its levels and r²SCAN's", "program": "The DFT code and BoltzTraP2 26.3.1", "known_error": "In our tests on five undoped semimetals at 300 K, it had the wrong sign in two, and missed the measured coefficients by 8 to 79 μV/K, while it gave another, Fe₂VAl, a false gap of about 1 eV. In later tests with the DFT code on ScAs and WSi₂, whose bands overlap by over 1 eV, it had the right signs, and missed their small coefficients by up to 7 μV/K. Our only test on a doped crystal whose bands overlap by over 0.1 eV in r²SCAN was Cu₃SbSe₄, which is really a semiconductor, and there it missed measured coefficients by up to 370 μV/K."}, "notes": ["Each mass is that of one parabolic band with as many electrons and the same conductivity or Seebeck coefficient. Those are of the electrons alone, and count the undoped crystal's own among them.", "The values without an axis are for grains of all orientations side by side.", "While one sign of carrier conducts, the coefficient depends on how the relaxation time changes with energy, and not on its length. The second set of values has scattering in proportion to the density of states, which in doped crystals missed measurements by more, nearly always falling short, and sometimes had the wrong sign. Among undoped semimetals it had the measured sign in CoSi, NbP, NbAs, TaAs and ScAs, but on r²SCAN's bands not in Fe₂VAl.", "Doping only moves the Fermi level in the static crystal's bands, which is crude at 10²¹ per cm³. Phonon drag and polarons are left out, and whether the crystal can be so doped or so heated isn't calculated."], "caution": "Some of these results are doubtful; see the notes after them.", "values": {"net_doping_per_cm3": [1e+18, 1e+19, 1e+20, 1e+21], "seebeck_coefficient_microvolt_per_K": {"300 K": [-3, -3, -3, -3], "600 K": [-6, -6, -6, -11], "900 K": [-10, -10, -11, -20]}, "seebeck_coefficient_with_scattering_by_density_of_states_microvolt_per_K": {"300 K": [-2, -3, -3, 9], "600 K": [-6, -6, -5, 15], "900 K": [-8, -8, -6, 16]}, "seebeck_coefficient_by_axis_microvolt_per_K": {"a": {"300 K": [-2, -2, -2, -4], "600 K": [-6, -6, -6, -12], "900 K": [-12, -12, -13, -21]}, "b": {"300 K": [6, 6, 6, 5], "600 K": [11, 11, 11, 7], "900 K": [16, 16, 15, 7]}, "c": {"300 K": [-11, -11, -10, -7], "600 K": [-20, -20, -20, -20], "900 K": [-28, -28, -28, -35]}}, "conductivity_over_relaxation_time_1e18_per_ohm_m_s": {"300 K": [91, 91, 91, 98], "600 K": [91, 91, 91, 99], "900 K": [91, 91, 92, 100]}, "conductivity_over_relaxation_time_by_axis_1e18_per_ohm_m_s": {"a": {"300 K": [130, 130, 130, 140], "600 K": [130, 130, 130, 150], "900 K": [130, 130, 130, 150]}, "b": {"300 K": [64, 64, 63, 55], "600 K": [64, 64, 63, 55], "900 K": [64, 64, 63, 57]}, "c": {"300 K": [75, 76, 78, 95], "600 K": [75, 75, 77, 96], "900 K": [76, 76, 78, 97]}}, "undoped_seebeck_coefficient_microvolt_per_K": {"300 K": -3, "600 K": -6, "900 K": -10}, "undoped_seebeck_coefficient_with_scattering_by_density_of_states_microvolt_per_K": {"300 K": -2, "600 K": -6, "900 K": -8}, "undoped_seebeck_coefficient_by_axis_microvolt_per_K": {"a": {"300 K": -2, "600 K": -6, "900 K": -12}, "b": {"300 K": 6, "600 K": 11, "900 K": 16}, "c": {"300 K": -11, "600 K": -20, "900 K": -28}}, "undoped_conductivity_over_relaxation_time_1e18_per_ohm_m_s": {"300 K": 91, "600 K": 91, "900 K": 91}, "undoped_conductivity_over_relaxation_time_by_axis_1e18_per_ohm_m_s": {"a": {"300 K": 130, "600 K": 130, "900 K": 130}, "b": {"300 K": 64, "600 K": 64, "900 K": 64}, "c": {"300 K": 75, "600 K": 75, "900 K": 76}}, "undoped_carriers_of_each_sign_per_cm3": {"300 K": 7.7e+20, "600 K": 7.8e+20, "900 K": 8.1e+20}, "fermi_level_above_the_conduction_band_bottom_eV": {"300 K": [0.56, 0.56, 0.58, 0.77], "600 K": [0.56, 0.56, 0.58, 0.76], "900 K": [0.56, 0.56, 0.58, 0.75]}, "conductivity_mass_in_electron_masses": {"300 K": [0.46, 0.46, 0.47, 0.57], "600 K": [0.47, 0.47, 0.48, 0.57], "900 K": [0.49, 0.49, 0.49, 0.58]}, "seebeck_mass_in_electron_masses": {"300 K": [0.48, 0.48, 0.47, 0.49], "600 K": [0.48, 0.48, 0.48, 0.62], "900 K": [0.52, 0.52, 0.53, 0.71]}, "highest_power_factor_over_relaxation_time_1e10_W_per_m_K2_s": {"300 K": 0.12, "600 K": 1.2, "900 K": 4.1}, "doping_at_that_power_factor_per_cm3": {"300 K": 1e+21, "600 K": 1e+21, "900 K": 1e+21}, "seebeck_coefficient_at_that_power_factor_microvolt_per_K": {"300 K": -3, "600 K": -11, "900 K": -20}, "overlap_of_these_bands_eV": 1.43}, "structure": {"cell": {"a": 8.295, "b": 8.657, "c": 14.351}, "sites": [["Ca", "8f", 0.25, 0.25, 0.25], ["Ca", "8h", 0, 0.2473, 0], ["Ag", "8i", 0, 0, 0.3334], ["Si", "8i", 0, 0, 0.162], ["Si", "16n", 0.2441, 0, 0.081]], "relaxed_in": "r²SCAN", "starting_structure": "a measured one from the Crystallography Open Database"}, "ground_state": {"method": "r²SCAN", "program": "dft", "energy_above_hull_meV_per_atom": 0, "magnetic_order": "none"}, "notes_on_the_results": {"notes": ["The bands are r²SCAN's, corrected by a fit to HSE06's own levels at 56 k-points. Near the edges the fit misses a point that is left out of it by about 10 meV, on average.", "The bands have an overlap of 1.43 eV, against an overlap of 1.22 eV in r²SCAN with spin–orbit coupling. A narrow gap or an overlap can change much with the method, and these results with it. HSE06 was made self-consistent on a thin k-mesh, which can widen a narrow gap by about 0.05 eV.", "Within 0.3 eV of their bottom, the conduction bands have minima at a point near k = (0, 0.36, 0) (2 valleys). Here k is in the reciprocal axes of the conventional cell. Valleys with a barrier of under 15 meV between them count as one.", "BoltzTraP2 interpolated the bands from 714 k-points that symmetry leaves distinct, and misses further points in and around the overlap by about 8 meV.", "If the real crystal has a gap, even HSE06 may leave it too narrow or closed, since the structure was relaxed without one, which can move the bonds that set it.", "The undoped crystal's own electrons and holes change the coefficient by 10 μV/K or more up to 10²¹ per cm³ at 300 K, up to 10²¹ at 600 K and up to 10²¹ at 900 K, and the second set's often at heavier doping and lower temperature too. Those values hang on the overlap, and on giving electrons and holes the same relaxation time.", "The undoped values hang on the overlap, and the coefficient above all on the assumption that electrons and holes have the same relaxation time.", "The highest power factor is sought among the dopings of 10¹⁷ to 10²¹ per cm³ that give the coefficient the carriers' own sign, and leave the Fermi level within 0.5 eV of the overlap. At 300, 600 and 900 K it is still rising at one of those limits. At 300, 600 and 900 K its coefficient is under 100 μV/K in size, so the carriers' own conduction of heat would leave a poor thermoelectric."]}, "run_times": {"this_property": ["r²SCAN+SOC single point with band energies, 10 runs (12 atoms, 200 k-points): from 19 s (bands at 7 k-points) to 98 s (bands at 131 k-points) on 16 vCPUs (AMD EPYC), summing to 7.3 min.", "Gaussian-process model of a hybrid's correction to the bands, 4 runs: 1 to 2 s each on 4 vCPUs (AMD EPYC), summing to 6 s.", "HSE06+SOC single point with band energies, 3 runs (12 atoms, 16 k-points, light settings): from 7.8 min (bands at 15 k-points) to 11 min (bands at 19 k-points) on 16 vCPUs (AMD EPYC), summing to 27 min.", "BoltzTraP2, band interpolation and Boltzmann transport (12 atoms, 13 bands, 714 irreducible k-points): 20 s on 4 vCPUs (AMD EPYC).", "BoltzTraP2, band interpolation and search for valleys (12 atoms, 13 bands, 714 irreducible k-points): 13 s on 4 vCPUs (AMD EPYC).", "Together these used 9.2 vCPU-hours."]}}